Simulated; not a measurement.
{"formula": "RhPtCu2", "space_group": "C2/m", "property": "relaxed structure and formation energy", "method": {"name": "r²SCAN", "program": "dft", "known_error": "On alloys and other crystals with few anions or none in our tests, it missed measured formation enthalpies by 0.05 eV per atom and volumes by 1.5% on average. Its competing phases and elements may have used any of our builds. Put on one zero, their energies agreed within 0.13 meV per atom in nine of ten, but about one magnetic run in fifty ended in another state."}, "notes": ["A learned potential took the relaxation's first steps, and DFT finished it. No distortion of lower symmetry was looked for, except any that an order of spins or orbitals brings, so the crystal may be unstable against one.", "The values with spin–orbit coupling rest on a further run, with no atom moved and the spins started along c. All the others leave it out.", "The hull is built from a list of measured and predicted phases of these elements, in the same method. Most of those were relaxed by a learned potential and then loosely by DFT, which in a few left the potential's cell as it was.", "In our tests the cohesive energies of 22 transition metals missed by 0.4 eV per atom on average, and a compound carries its elements' errors in proportion.", "The states at the Fermi level are averaged over about 0.1 eV.", "The formation energy is relative to fcc Rh, fcc Pt and fcc Cu.", "Our list of phases has no other structure of this formula, so none was compared."], "caution": "Some of these results are doubtful; see the notes after them.", "values": {"formation_energy_eV_per_atom": -0.071, "energy_above_hull_meV_per_atom": 54, "cohesive_energy_eV_per_atom": 4.8, "band_gap_eV": 0.0, "states_at_fermi_level_per_eV_per_atom": 0.88, "unenhanced_sommerfeld_coefficient_mJ_per_K2_per_mol_of_atoms": 2.07, "density_g_per_cm3": 13.36, "volume_Å3_per_atom": 13.21, "magnetic_order": "antiferromagnetic", "kind_of_order_is_decided_in_this_method": false, "net_moment_μB_per_formula_unit": 0.0, "formation_energy_with_spin_orbit_eV_per_atom": -0.071, "band_gap_with_spin_orbit_eV": 0.0, "states_at_fermi_level_with_spin_orbit_per_eV_per_atom": 0.9, "dimensions_of_bonding": 3, "is_polar": false, "nearest_neighbours_Å": {"Rh–Cu": 2.61, "Pt–Cu": 2.64}, "neighbours": {"Rh": "6 Cu (4 at 2.61 and 2 at 2.62 Å), 2 Rh at 2.67 Å and 4 Pt at 2.69 Å [cuboctahedron]", "Pt": "6 Cu at 2.64 Å, 2 Pt at 2.67 Å and 4 Rh at 2.69 Å [cuboctahedron]", "Cu": "3 Rh (2 at 2.61 and 1 at 2.62 Å), 3 Pt at 2.64 Å and 6 Cu (2 at 2.64, 2 at 2.67 and 2 at 2.73 Å) [cuboctahedron]"}, "lowest_mixture_of_other_formulas": [{"formula": "PtCu3", "space_group": "Pm-3m", "share_of_atoms": 0.5, "formation_energy_eV_per_atom": -0.158, "structure_is_from": "the Materials Project"}, {"formula": "PtCu", "space_group": "R-3m", "share_of_atoms": 0.25, "formation_energy_eV_per_atom": -0.184, "structure_is_from": "the Materials Project"}, {"formula": "Rh", "share_of_atoms": 0.25}], "energy_above_that_mixture_meV_per_atom": 54}, "structure": {"cell": {"a": 8.62, "b": 2.673, "c": 4.662, "beta": 100.25}, "sites": [["Rh", "2a", 0, 0, 0], ["Pt", "2d", 0, 0.5, 0.5], ["Cu", "4i", 0.2507, 0, 0.7556]], "relaxed_in": "r²SCAN", "before_relaxation": {"source": "a calculated one from the Alexandria database", "space_group": "C2/m", "cell": {"a": 8.754, "b": 2.698, "c": 4.698, "beta": 100.03}, "sites": [["Rh", "2a", 0, 0, 0], ["Pt", "2d", 0, 0.5, 0.5], ["Cu", "4i", 0.2506, 0, 0.7545]]}}, "notes_on_the_results": {"notes": ["The magnetic order is undecided, since the lowest states are too close to rank with confidence. DFT often gives a metal weak moments that the real one lacks, so this one's may not be real.", "Spin–orbit coupling takes its largest spin moment from 0.23 to 0.16 μB."]}, "run_times": {"relaxation_and_ground_state": ["The learned potential PET-MAD, first guess at the structure, which DFT may not use (4 atoms): 10 s on 4 vCPUs (Intel Xeon).", "r²SCAN single point, 7 runs: from 8 s (4 atoms, 192 k-points, spin-polarised) to 26 s (8 atoms, 320 k-points, spin-polarised, light settings) on 4 vCPUs (AMD EPYC), summing to 1.8 min.", "r²SCAN single point, 3 runs (8 atoms, spin-polarised): from 12 s (320 k-points, light settings) to 53 s (2,160 k-points) on 16 vCPUs (AMD EPYC), summing to 78 s.", "r²SCAN relaxation, 5 runs (spin-polarised): from 13 s (4 atoms, 768 k-points, 5 steps) to 64 s (8 atoms, 2,160 k-points, 4 steps) on 16 vCPUs (AMD EPYC), summing to 3.0 min.", "r²SCAN single point with band energies, 2 runs (8 atoms, 2,160 k-points, bands at 295 k-points, spin-polarised): 59 to 69 s each on 16 vCPUs (AMD EPYC).", "r²SCAN single point with density of states (8 atoms, 192 k-points, 1,536-point k-mesh for the density of states, spin-polarised): 21 s on 16 vCPUs (AMD EPYC).", "r²SCAN+SOC single point with density of states (8 atoms, 192 k-points, 1,536-point k-mesh for the density of states): 70 s on 16 vCPUs (AMD EPYC).", "Together these used 2.3 vCPU-hours."]}}